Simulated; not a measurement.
{"formula": "K2Cd(CN)4", "space_group": "Fd-3m", "property": "the elastic constants, and the bulk, shear and Young's moduli", "method": {"name": "small strains, starting from the crystal as relaxed in r²SCAN+D4", "program": "our DFT code", "run_in": "r²SCAN+D4", "as_run": ["Our DFT code strained the relaxed crystal, in r²SCAN+D4."], "in_general": "The cell is strained slightly along each independent direction, its atoms are relaxed, and the elastic constants are read from the stresses, in the ground state's own method and magnetic order. The moduli are Hill's means for a dense polycrystal at 0 K. They say how a perfect crystal gives at first, and nothing of when it yields or breaks. Our DFT code, VASP or ABINIT gives the forces and stresses, and our own scripts fit the constants to them. Outside our DFT code they also relax the atoms, and they correct VASP's stress for its cutoff."}, "notes": ["Our DFT code strained the relaxed crystal, in r²SCAN+D4."], "values": {"bulk_modulus_in_GPa": 18, "shear_modulus_in_GPa": 3, "Young's_modulus_in_GPa": 8}, "structure": {"origin_choice": 2, "cell": {"a": 12.822}, "sites": [["K", "16c", 0, 0, 0], ["Cd", "8b", 0.375, 0.375, 0.375], ["C", "32e", 0.2756, 0.2756, 0.2756], ["N", "32e", 0.2233, 0.2233, 0.2233]], "relaxed_in": "r²SCAN+D4", "starting_structure": "a calculated one from the Materials Project"}, "notes_on_the_results": {"notes": ["Elastic constants in GPa (atoms relaxed under strains of about 1%): C₁₁ = 22.9, C₁₂ = 15.6, C₄₄ = 2.3.", "A polycrystal, by Hill's mean: bulk modulus 18.0 GPa, shear modulus 2.8 GPa, Young's modulus 8.0 GPa, Poisson's ratio 0.43.", "A scan of these strained cells with the program dftd4 found no sharp step in D4."]}, "run_times": {"this_calculation": ["Our DFT code, r²SCAN+D4 relaxation in a fixed cell for the elastic constants, 3 runs (22 atoms, 4×4×4 k-mesh): from 14 s (2 steps) to 18 s (4 steps) on 16 vCPUs, summing to 49 s.", "dftd4, D4 dispersion coefficients under strain (22 atoms): 1 s on 4 vCPUs (AMD EPYC).", "Together these used 13 vCPU-minutes."]}}